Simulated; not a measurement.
{"formula": "Y3Pt4Ge2", "space_group": "C2/m", "property": "Bader charges", "method": {"name": "r²SCAN, with Bader's analysis of the density", "program": "our DFT code", "known_error": "In our tests on over 100 crystals, our DFT code's and VASP's mean charges of an element differed by 0.01 e in the median, and by about 0.3 e at most, in perchlorates, where our DFT code's match a calculation with all the electrons."}, "notes": ["Sites are numbered by element in the order of the structure's list, and are given only where an element's atoms differ by 0.05 e or more.", "A Bader charge is not an oxidation state: in a salt it's usually smaller, and in an alloy it also counts how the atoms share the space.", "Our own script averages the atoms' charges, and gives any maximum of the density on a bond between two like atoms of a non-metal or metalloid to those atoms.", "Electrons between the atoms, as in an electride, count as an atom's unless the density has a maximum there.", "The values leave out spin–orbit coupling."], "structure": {"cell": {"a": 10.41, "b": 4.351, "c": 8.569, "beta": 113.32}, "sites": [["Y", "2a", 0, 0, 0], ["Y", "4i", 0.3601, 0, 0.3101], ["Pt", "4i", 0.0901, 0, 0.4107], ["Pt", "4i", 0.2806, 0, 0.9262], ["Ge", "4i", 0.3431, 0, 0.6757]], "relaxed_in": "r²SCAN", "starting_structure": "a calculated one from the Alexandria database"}, "values": {"mean_charges_e": {"Y": 1.82, "Pt": -1.37, "Ge": 0.01}, "charges_of_unlike_sites_e": {"Y1": 1.88, "Y2": 1.79}, "mean_basin_volumes_Å3": {"Y": 14.6, "Pt": 25.1, "Ge": 17.0}}, "ground_state": {"method": "r²SCAN", "program": "our DFT code", "energy_above_hull_meV_per_atom": 31, "magnetic_order": "none"}, "run_times": {"this_property": ["Our DFT code, r²SCAN single point with Bader charges (9 atoms, 576 k-points): 16 s on 16 vCPUs (AMD EPYC)."]}}